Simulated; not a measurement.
{"formula": "Cu2MnAlSe4", "space_group": "I-4", "property": "plasma frequency and Fermi velocity", "method": {"name": "r²SCAN", "program": "The DFT code and BoltzTraP2 26.3.1", "known_error": "In our tests on 28 metals, its plasma frequencies missed the measured ones by 13% in the median and were mostly too high, most of all in the magnets Fe and FeSn, at 1.7 and 2.6 times the measured."}, "notes": ["BoltzTraP2 interpolated the bands from 168 irreducible k-points. The sums over the Fermi surface are at 300 K, without spin–orbit coupling. The plasma frequency is Drude's, unscreened. All electrons are taken to have one mean free path λ, which isn't calculated. Correlations that make electrons heavier are left out.", "These are the figures of the magnetic order that is given, and can change much with that order.", "The remaining notes are on the crystal's structure and ground state.", "Without a U, r²SCAN can turn an insulating sulfide or selenide with moments into a metal, as r²SCAN did GaV₄S₈ in our tests, though most such metals had no gap in HSE06 either.", "r²SCAN can give a metal moments that are too large, or that the real one lacks, and can choose the wrong order."], "caution": "The crystal's structure or ground state is in some doubt; see the notes after the results.", "values": {"plasma_frequency_eV": 2.09, "rms_fermi_velocity_1e5_m_per_s": 2.88, "resistivity_times_mean_free_path_1e-16_ohm_m2": 37.6, "lowest_plasma_frequency_eV": 2.08, "highest_plasma_frequency_eV": 2.1, "resistivity_times_mean_free_path_along_best_axis_1e-16_ohm_m2": 35.8, "resistivity_times_mean_free_path_along_worst_axis_1e-16_ohm_m2": 41.8, "spin_polarisation_of_current_percent": 100}, "structure": {"cell": {"a": 5.587, "c": 11.284}, "sites": [["Cu", "2a", 0, 0, 0], ["Cu", "2c", 0, 0.5, 0.25], ["Mn", "2b", 0, 0, 0.5], ["Al", "2d", 0, 0.5, 0.75], ["Se", "8g", 0.2437, 0.2426, 0.1282]], "relaxed_in": "r²SCAN", "starting_structure": "a calculated one, made by putting other elements into a structure from the Materials Project or the Crystallography Open Database and relaxing it with the learned potential PET-OMat"}, "ground_state": {"method": "r²SCAN", "program": "dft", "energy_above_hull_meV_per_atom": 8, "magnetic_order": "ferromagnetic"}, "notes_on_the_results": {"notes": ["The plasma frequency is 2.08 eV in the ab plane and 2.10 along c, with a root mean square of 2.09.", "The resistivity times λ is 35.8 × 10⁻¹⁶ Ω m² in the ab plane and 41.8 along c, with a harmonic mean of 37.6.", "The mean plasma frequency is 2.09 eV for the majority spin and 0.00 eV for the minority spin, which add in squares. In these sums the two spins have 0.44 and 0.00 states per eV and atom. With one relaxation time, the current's spin polarisation is 100%, in favour of the majority spin.", "The remaining notes are on the crystal's structure and ground state.", "The Mn ions lie on a symmetry axis and, by a rough count from the net moment, may have their d level partly filled. Uniform strains that split it led to no clearly lower state, but no run started from a Jahn–Teller distortion that alternates from ion to ion. So r²SCAN could have missed a gap that needs such a distortion, or an order of the orbitals or charges."]}, "run_times": {"this_property": ["r²SCAN single point with band energies, 3 runs (8 atoms, 600 k-points, spin-polarised): from 29 s (bands at 67 k-points) to 46 s (bands at 320 k-points) on 16 vCPUs (AMD EPYC), summing to 1.8 min.", "BoltzTraP2, band interpolation and Boltzmann transport, 2 runs (8 atoms, 8 bands): 3 s (67 irreducible k-points) and 4 s (168 irreducible k-points) on 4 vCPUs (Intel Xeon).", "Together these used 30 vCPU-minutes."]}}